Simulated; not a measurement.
{"formula": "CsTi5Se8", "space_group": "C2/m", "property": "altermagnetism and spin splitting", "method": {"name": "r²SCAN", "program": "dft", "known_error": "Its classing of a given order agreed with a second analysis for all 137 antiferromagnets in our tests, so it is as sure as the calculated order and structure."}, "notes": ["In the calculated order, spins are opposed in all of the Ti2–Ti3 pairs at 3.18 Å and in none of the Ti3–Ti3 pairs at 3.38 Å. An element's sites are numbered as they come in the structure. The real crystal's pattern can be another.", "The remaining notes are on the crystal's structure and ground state.", "Without a U, r²SCAN can turn an insulating sulfide or selenide with moments into a metal, as r²SCAN did GaV₄S₈ in our tests, though most such metals had no gap in HSE06 either.", "r²SCAN can give a metal moments that are too large, or that the real one lacks, and can choose the wrong order."], "caution": "The crystal's structure or ground state is in some doubt; see the notes after the results.", "values": {"is_altermagnet": false, "largest_spin_moment_within_a_sphere_μB": 0.73}, "structure": {"cell": {"a": 19.173, "b": 3.677, "c": 9.28, "beta": 104.27}, "sites": [["Cs", "2a", 0, 0, 0], ["Ti", "2d", 0, 0.5, 0.5], ["Ti", "4i", 0.1563, 0, 0.4971], ["Ti", "4i", 0.2086, 0, 0.8503], ["Se", "4i", 0.0736, 0, 0.6692], ["Se", "4i", 0.2592, 0, 0.3379], ["Se", "4i", 0.336, 0, 0.0045], ["Se", "4i", 0.4104, 0, 0.6707]], "relaxed_in": "r²SCAN", "starting_structure": "a calculated one from the Materials Project"}, "ground_state": {"method": "r²SCAN", "program": "dft", "energy_above_hull_meV_per_atom": 0, "magnetic_order": "antiferromagnetic", "kind_of_order_is_decided_in_this_method": false}, "notes_on_the_results": {"notes": ["It isn't an altermagnet, since a translation takes one spin's atoms to the other's, which makes the two spins' bands the same at every k-point. None of the orders that were searched is one.", "The remaining notes are on the crystal's structure and ground state.", "The magnetic order is undecided, since the lowest states are too close to rank with confidence."]}}